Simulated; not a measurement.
{"formula": "Mg2Si", "space_group": "Fm-3m", "property": "the elastic constants, and the bulk, shear and Young's moduli, in HSE06+D3", "method": {"name": "small strains in HSE06, starting from the crystal as relaxed in HSE06+D3", "program": "dft", "run_in": "HSE06+D3", "as_run": ["The DFT code strained the relaxed crystal in HSE06+D3. Its stresses are corrected for a coarse k-mesh by runs of r²SCAN+rVV10."], "in_general": "The crystal is relaxed in HSE06, with D3 dispersion if its ground state is in HSE06+D3 or has layers, chains or molecules, and strained slightly along each independent direction, in its magnetic order. Each cell's atoms are relaxed on a coarse k-mesh, and r²SCAN's change of stress on a fine one corrects for that, except in magnetic, correlated or nearly gapless insulators. The moduli are Hill's means at 0 K. The DFT code relaxes the crystal and each strained cell's atoms, and gives the stresses. Our own scripts combine them and fit the constants."}, "notes": ["The DFT code strained the relaxed crystal in HSE06+D3. Its stresses are corrected for a coarse k-mesh by runs of r²SCAN+rVV10."], "structure": {"cell": {"a": 6.232}, "sites": [["Mg", "8c", 0.25, 0.25, 0.25], ["Si", "4a", 0, 0, 0]], "relaxed_in": "HSE06+D3", "starting_structure": "a measured one from the Crystallography Open Database"}, "values": {"bulk_modulus_in_HSE06+D3_in_GPa": 64, "shear_modulus_in_HSE06+D3_in_GPa": 55, "Young's_modulus_in_HSE06+D3_in_GPa": 128}, "notes_on_the_results": {"notes": ["Elastic constants in GPa (atoms relaxed under strains of about 1%): C₁₁ = 137, C₁₂ = 27.5, C₄₄ = 55.3.", "A polycrystal, by Hill's mean: bulk modulus 64.0 GPa, shear modulus 55.0 GPa, Young's modulus 128 GPa, Poisson's ratio 0.17.", "Held at the hybrid's lattice and not its own, and with its atoms relaxed, r²SCAN+rVV10 gives a bulk modulus of 70.2 GPa and a shear modulus of 56.2 GPa."]}, "run_times": {"this_calculation": ["r²SCAN+rVV10 relaxation in a fixed cell for the elastic constants, 3 runs (3 atoms, 17×17×17 k-mesh): from 15 s (1 step) to 50 s (3 steps) on 16 vCPUs (Intel Xeon), summing to 1.9 min.", "HSE06+D3 relaxation in a fixed cell for the elastic constants, 2 runs (3 atoms, 5×5×5 k-mesh, 1 step): 4 to 5 s each on 16 vCPUs (Intel Xeon).", "r²SCAN+rVV10 single point for the elastic constants, 2 runs (3 atoms, 5×5×5 k-mesh): 5 to 6 s each on 4 vCPUs (Intel Xeon).", "r²SCAN+rVV10 single point for the elastic constants, 2 runs (3 atoms, 17×17×17 k-mesh): 4 to 17 s each on 16 vCPUs (Intel Xeon).", "Together these used 39 vCPU-minutes."]}}